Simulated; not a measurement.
{"formula": "Na2BaNpCl8", "space_group": "P2/m", "property": "magnetic ground state among collinear orders", "method": {"name": "r²SCAN+U (U = 1 eV on Np)", "program": "dft", "known_error": "Our tests don't give its error for the magnetic order of a compound of Np or Pu, and it can choose the wrong order, or give one to a crystal that really has none."}, "notes": ["The moments are spins alone, and a site's is that within a sphere whose radius is about 0.4 of its atom's shortest bond.", "The values with spin–orbit coupling rest on a further run, with no atom moved and the spins started along c. All the others leave it out. A small change in an actinide's spin doesn't show that the coupling matters little.", "The moments on neptunium are the spins alone, without the orbital moment, which opposes the spin and is usually as large or larger. The real moments on neptunium, and their order, may be quite different, or they may vanish."], "caution": "Some of these results are doubtful; see the notes after them.", "structure": {"cell": {"a": 6.419, "b": 8.959, "c": 6.491, "beta": 89.82}, "sites": [["Na", "2i", 0, 0.2368, 0], ["Ba", "1g", 0.5, 0, 0.5], ["Np", "1h", 0.5, 0.5, 0.5], ["Cl", "2m", 0.135, 0, 0.7734], ["Cl", "2n", 0.1818, 0.5, 0.75], ["Cl", "4o", 0.3363, 0.2872, 0.2727]], "relaxed_in": "r²SCAN+U (U = 1 eV on Np)", "starting_structure": "a calculated one from the Alexandria database"}, "values": {"magnetic_order": "ferromagnetic", "kind_of_order_is_decided_in_this_method": false, "net_moment_μB_per_formula_unit": 3.0, "magnetisation_T": 0.094, "site_moments_μB": {"Np": 2.87}, "with_spin_orbit": {"sizes_of_spin_moments_μB": {"Np": 2.73}, "net_spin_moment_μB_per_formula_unit": 2.87}, "without_it_on_the_same_k_points": {"sizes_of_spin_moments_μB": {"Np": 2.87}, "net_spin_moment_μB_per_formula_unit": 3.0}, "list_of_orders": [{"order": "spins opposed in all of the Np–Np pairs at 6.42 Å, none at 6.49 Å and none at 8.96 Å", "energy_meV_per_magnetic_atom": -0.2}, {"order": "spins opposed in all of the Np–Np pairs at 6.42 Å, all at 6.49 Å and none at 8.96 Å", "energy_meV_per_magnetic_atom": -0.2}, {"order": "spins opposed in all of the Np–Np pairs at 6.42 Å, none at 6.49 Å and all at 8.96 Å", "energy_meV_per_magnetic_atom": -0.2}, {"order": "spins opposed in none of the Np–Np pairs at 6.42 Å, all at 6.49 Å and none at 8.96 Å", "energy_meV_per_magnetic_atom": -0.1}, {"order": "parallel spins", "energy_meV_per_magnetic_atom": 0}]}, "ground_state": {"method": "r²SCAN+U", "program": "dft", "energy_above_hull_meV_per_atom": 69}, "notes_on_the_results": {"notes": ["By their coarse meshes of k-points, the list's energies can be several meV off.", "The lowest orders that were compared lie within 1 meV per magnetic atom of each other, so in this method the crystal would order only below about 10 K, if at all, unless other pairs of spins couple more strongly.", "The magnetic order is undecided, since the lowest states are too close to rank with confidence. One of them has opposed spins and no net moment, and the values are for another.", "No state is clearly lower than this one, of those found from nine collinear starts. The list's distances and energies, per Np, are from rougher runs with fewer k-points, on the structure relaxed from parallel spins. With the full k-points, and relaxed only where that promised a gain, the best other state lies 0.1 meV per Np lower. That is so slight that parallel spins are shown by convention. The list leaves out further states, from −0.1 up.", "The electrons with a U may settle in several states, and this is the lowest that a search found in this cell."]}}